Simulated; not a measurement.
{"formula": "AgTe", "space_group": "Pnma", "property": "relaxed structure and ground state", "method": {"name": "BEEF-vdW", "program": "VASP 6.6.1", "in_general": "The crystal is relaxed with density functional theory in VASP, a plane-wave PAW code, using BEEF-vdW, a nonlocal van der Waals functional that was trained on molecules, solids and surfaces, with spin. DFT starts from a learned potential's guess (PET-MAD or PET-OMat) where that lies near the starting structure, and from the starting structure too where the guess goes far. A few collinear magnetic orders are tried wherever a moment survives, and the relaxation keeps the starting symmetry unless such an order lowers it. All this is at 0 K, for perfectly ordered crystals, without zero-point energy, spin–orbit coupling or a Hubbard U. VASP gives the energies, forces and stresses, and our own optimiser moves the atoms and the cell, with the stress corrected for the finite cutoff.", "caveats": ["Spin–orbit coupling, which is left out, may narrow or close this gap. In our tests on 257 tellurides, pooled over methods from PBE and r²SCAN to hybrids and G₀W₀, it took 0.2 eV off the gap in the median, and up to 0.6."]}, "values": {"volume_Å3_per_atom": 28.45, "density_g_per_cm3": 6.87, "formation_energy_eV_per_atom": -0.045, "band_gap_eV": 0.45, "least_direct_gap_eV": 0.45, "magnetic_order": "none"}, "structure": {"cell": {"a": 20.576, "b": 9.04, "c": 4.895}, "sites": [["Ag", "4c", 0.0563, 0.25, 0.2334], ["Ag", "4c", 0.3349, 0.25, 0.2219], ["Ag", "8d", 0.068, -0.0119, 0.617], ["Te", "4c", 0.2354, 0.25, 0.818], ["Te", "4c", 0.4777, 0.25, 0.7867], ["Te", "8d", 0.1558, 0.0221, 0.0602]], "relaxed_in": "BEEF-vdW", "starting_structure": "a measured one from the Crystallography Open Database", "before_relaxation": {"space_group": "Pnma", "cell": {"a": 20.1, "b": 8.882, "c": 4.614}, "sites": [["Ag", "4c", 0.0513, 0.25, 0.1669], ["Ag", "4c", 0.3442, 0.25, 0.2433], ["Ag", "8d", 0.0656, 0.0201, 0.6499], ["Te", "4c", 0.2368, 0.25, 0.851], ["Te", "4c", 0.4664, 0.25, 0.8417], ["Te", "8d", 0.1578, 0.0228, 0.0999]]}}, "measured": ["Measured at an unlisted temperature: a = 20.100 Å, b = 8.882 Å and c = 4.614 Å (Bindi et al., American Mineralogist 89, 1043, 2004; COD 9003495). The relaxed volume is 10.5% larger. In the measured cell, the relaxed fractional coordinates put the farthest atom 0.34 Å from its measured place. One Ag atom's 6 nearest Ag in the measured crystal lie at a mean of 3.22 Å, and in the relaxed one the same atoms lie at a mean of 3.43 Å. Either the calculation or the measurement may be at fault, since published coordinates are often much less sure than the cell."], "notes_on_the_results": {"notes": ["Relaxed AgTe: space group Pnma, 32 atoms in the primitive cell, 28.45 Å³ per atom, 6.87 g/cm³", "Neighbours: Ag1 has 4 Te (1 at 2.85, 1 at 3.02 and 2 at 3.03 Å) and 4 Ag (2 at 3.03 and 2 at 3.42 Å). Ag2 has 5 Te (3 at 2.85 to 2.97 and 2 at 3.56 to 3.63 Å) and 2 Ag at 2.98 Å [3 more Te at 4.03 to 4.07 Å]. Ag3 has 4 Te at 2.84 to 3.28 Å and 4 Ag (1 at 2.98, 2 at 3.03 and 1 at 3.42 Å). Te1 has 2 Ag at 2.85 and 3.56 Å and 2 Te at 2.89 Å. Te2 has 7 Ag (6 at 2.85 to 3.05 and 1 at 3.63 Å). Te3 has 4 Ag at 2.84 to 3.28 Å and 1 Te at 2.89 Å.", "Formation energy: −0.045 eV per atom, from fcc Ag (space group Fm-3m) and trigonal Te (space group P3_121).", "Magnetism: no moments survive from a start with parallel spins.", "Band gap (BEEF-vdW): 0.45 eV, direct, at Γ. Spin–orbit coupling, which is left out, may narrow or close this gap. In our tests on 257 tellurides, pooled over methods from PBE and r²SCAN to hybrids and G₀W₀, it took 0.2 eV off the gap in the median, and up to 0.6."]}, "run_times": {"this_calculation": ["The learned potential PET-MAD, first guess at the structure, which DFT may not use (32 atoms): 17 s on 4 vCPUs (Intel Xeon).", "VASP, BEEF-vdW single point, 3 runs (32 atoms): from 5.5 min (8 k-points, spin-polarised, light settings) to 17 min (48 k-points) on 32 vCPUs, summing to 32 min.", "The learned potential PET-OMat, finite-difference Hessian to precondition DFT's relaxation (32 atoms): 9 s on 4 vCPUs (Intel Xeon).", "VASP, BEEF-vdW relaxation (32 atoms, 12 k-points, 8 steps): 45 min on 32 vCPUs (AMD EPYC).", "VASP, BEEF-vdW single point with band energies (32 atoms, 24 k-points, bands at 61 k-points): 19 min on 32 vCPUs (Intel Xeon).", "Together these used 51 vCPU-hours."]}}